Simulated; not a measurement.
{"property": "binding of a point defect to a dislocation", "host": "AlAs", "host_structure": "zinc-blende", "dislocation": "90° Shockley partial", "burgers_vector": "1/6⟨112⟩, 2.32 Å long", "line": "⟨110⟩", "glide_plane": "{111}", "core": "As core", "form": "glide set, with the double-period reconstruction", "defect": "Te in place of As", "series": ["Substitutes for As, and its vacancy, at the 90° Shockley partial (As core; double period) in AlAs, by defect", "Te in place of As at the dislocations of AlAs, by dislocation"], "definition": "The defect's energy in the perfect crystal less that at its best place found at the core, each over the same cell without it, so that a positive value means attraction. The defect is defined by the atoms added and removed, and may take any shape. The main value has the Fermi level at the middle of each method's own gap, and on each side the charge that HSE06 makes stable there, among those found. The cores' own bands keep their filling.", "cell": "A periodic cell of 576 atoms, 16.1 Å long along the line, has two straight dislocations of opposite sign, joined by a ribbon of intrinsic stacking fault. Each lies 20 Å from the nearest other, and the cell was strained to cancel its mean stress, except along the line. The two cores are chemically unlike, and can carry opposite charges, which shifts each one's electrostatic potential. One dislocation takes the defect.", "method": "Plane-wave PAW DFT in our DFT code, at 0 K, with no vibrations or spin–orbit coupling. Every run has a cutoff of 330 eV (the middle of its fade, and below the program's default for many elements), with our DFT code's larger frozen core for As, and Gaussian smearing of 0.01 eV. r²SCAN relaxed the structures, at its own lattice. The values in HSE06 and a dielectric-dependent r²SCAN hybrid (12.1% exact exchange, which is 1/ε∞ in r²SCAN) are single points on those. Each supercell's energy follows our DFT code's search for lower electronic states, magnetic ones included. The reference is a perfect supercell of 576 atoms with the same length along the line. Forces are under 0.02 eV/Å, at the k-point (¼, ¼, ¼). Charged cells have Kumagai and Oba's correction, with r²SCAN's static permittivity (a mean of 10.3), and the two cells are aligned by the potential at the atoms farthest from the cores. A charge counts only where our own test finds its carriers bound to the defect, and not spread through the cell or along a core. A carrier that only a hybrid's own relaxation would trap is missed.", "search": "At the core the learned potential PET-MAD made 64 relaxations, from unlike sites and from random leaps. At each charge of the main search another learned potential relaxed 44 starts. DFT relaxed 57 structures: the lowest of those and some sites picked for their strain or bonding, and at other charges its own lowest and some with a bond opened, and some for their likeness to the crystal's best, and some in or beside the form in which the clean core traps a pair of carriers, and some from forms that were found for like defects or in other cells. The perfect crystal was searched likewise, with 5 in DFT.", "known_errors": "This kind of calculation missed its small check against measurements. In Si, r²SCAN binds neutral O 44% and neutral B 90% more strongly than measured, and neutral Au 53% more weakly, though measurements average over sites. A weaker check of sites, mostly against images of nitride alloys, passed with 9 of 10: in eight cases in GaN, AlN and diamond (four from one experiment) r²SCAN puts the solute on the observed side of the core, as its size alone would, and in GaN it picks the dislocation that gathers more Al, but not the one that gathers more Mg. Binding energies in other hosts, and the charge levels, are unchecked. In 15 repeats, a cell with 1.8 times the atoms changed r²SCAN's binding by 0.025 eV (3%) on average, and by up to 0.08 eV (20%) for a charged dopant in GaAs. In 5, a longer line changed it by 0.016 eV (1%) on average. In 29 random cases, two searches from different seeds, one twice as wide and neither with exchanges of atoms, gave main values within 0.05 eV in 25. For a vacancy and an interstitial in SiC they differed by 0.6 and 0.7 eV (19 and 66%). In 6 cases the energy at some charge differed by over 0.1 eV, so the other charges and the levels are less sure. On 67 bindings in 14 semiconductors, r²SCAN in VASP differed by 0.024 eV (2%) on average, and at most by 0.18 eV (43%), for Cu in InP. That leaves out five in which VASP ended in another spin state, and those in which it gave no value. In 58 tests of r²SCAN, PBEsol and RPBE on small cells, these settings gave forces within 0.5% of those at 600 eV with the default cores.", "doubts": ["A charged defect's binding here includes the electrostatic potential of a charged line, which depends on the distance to the other core, and in a real crystal on its screening."], "charge": {"at_the_core": -1, "in_the_perfect_crystal": 1}, "binding_energy_eV": {"r²SCAN": 0.76, "HSE06": 0.5, "dielectric-dependent r²SCAN hybrid": 0.69}, "by_charge": {"+1": {"r²SCAN at the core": "4 Al at 2.71–2.74 Å, 0.0 μB", "r²SCAN in the perfect crystal": "4 Al at 2.69 Å, 0.0 μB", "binding_eV": {"r²SCAN": -0.14, "HSE06": -0.15}}, "0": {"r²SCAN at the core": "4 Al at 2.71–2.75 Å, 1.0 μB", "r²SCAN in the perfect crystal": "leaves electrons in a band"}, "−1": {"r²SCAN at the core": "3 Al at 2.59–2.66 Å, 0.0 μB", "r²SCAN in the perfect crystal": "3 Al at 2.64 Å, 0.0 μB, and metastable, as freeing carriers to a band gains 0.52 eV"}, "−2": {"r²SCAN at the core": "3 Al at 2.59–2.64 Å, 1.0 μB, but not stable while the clean core is neutral, so the core itself may hold these carriers", "r²SCAN in the perfect crystal": "not calculated"}, "−3": {"r²SCAN at the core": "3 Al at 2.61–2.63 Å, 0.0 μB, but not stable while the clean core is neutral, so the core itself may hold these carriers", "r²SCAN in the perfect crystal": "not calculated"}}, "charge_levels": {"about": "Transitions between the charges that count, in eV above the perfect crystal's valence edge, so with no shallow, hydrogen-like ones. HSE06 has only the charges that r²SCAN makes stable, or nearly so, in or near its gap, at the core or in the crystal. The core's are given only within the window in which the clean core stays neutral, as judged by the clean array's bands and by opening a bond to trap two carriers. Here it's narrowed by a deeper trap, which separate runs found by relaxing a guest's charged form without the guest.", "r²SCAN": {"crystal's_gap": 1.81, "in_the_perfect_crystal": "none found", "window": [0.78, 0.96], "at_the_core": "none found", "binding_eV_with_the_Fermi_level_at_the_window's_ends": [0.51, 0.89]}, "HSE06": {"crystal's_gap": 2.09, "in_the_perfect_crystal": "none found", "window": [0.77, 1.23], "at_the_core": "none found", "binding_eV_with_the_Fermi_level_at_the_window's_ends": [-0.05]}}, "by_place": {"about": "r²SCAN's binding at each unlike place that it relaxed, with the charge +1 there and in the perfect crystal. It leaves out 6 where the defect didn't hold that charge or the other dislocation changed, which may be lower.", "columns": ["x from the core's middle (Å)", "y", "the clean site's volume (% over the crystal's)", "nearest atoms", "binding (eV)"], "rows": [[-9.1, 9.6, 0.1, "4 Al at 2.69–2.70 Å", -0.01, "between the dislocations"], [3.9, 3.0, 2.8, "4 Al at 2.71–2.74 Å", -0.14], [0.3, 3.0, 6.3, "4 Al at 2.72–2.80 Å", -0.15], [-3.3, 3.0, 3.6, "4 Al at 2.69–2.77 Å", -0.17], [0.2, 2.9, 5.7, "4 Al at 2.67–2.84 Å", -0.19], [-2.1, -3.8, -6.1, "4 Al at 2.61–2.66 Å", -0.45]]}, "structures_in_r²SCAN": {"about": "Of the main states. Atoms are given in Å from the guest, with z along the line, and at the core y normal to {111}. The crystal's nearest neighbours are 2.46 Å apart. A Löwdin charge depends on its basis, and suits only a comparison of the two places.", "clean_core": {"period_ang": 8.03, "in_8.03_ang_of_line": {"rings_of_3_4_5_or_7_atoms": {"5": 4, "7": 8}, "atoms_without_their_four_usual_neighbours": {"As bonded to 3 Al and 1 As": 4}}, "shortest_and_longest_bonds_ang": {"Al–As": [2.39, 2.56], "As–As": [2.51, 2.51]}, "least_and_greatest_bond_angle_deg": [94, 133]}, "at_the_core": {"ang_from_the_core's_middle": 0.8, "side": "level with its middle", "clean_site's_Voronoi_volume_percent_over_the_crystal's": 2.0, "clean_site's_neighbours": {"Al": 3, "As": 1}, "electron's_potential_energy_at_the_clean_site_over_the_far_atoms'_eV": -1.09, "nearest_atoms": "3 Al at 2.59–2.66 Å", "ang_off_its_site": 0.73, "host_atoms_that_moved_over_0.3_bonds": 4, "Lowdin_charge_e": 0.06, "moment_added_to_the_cell_muB": 0.0, "charge_correction_eV": 0.08, "atoms": ["Te 0.00 0.00 0.00", "Al -1.27 0.94 -2.05", "Al -0.38 -2.59 -0.02", "Al -1.23 0.87 2.20", "As 2.62 -0.01 1.90", "Al 3.76 0.79 -0.10", "As -0.56 3.26 2.00", "As -0.08 0.00 -3.92", "As 0.67 -3.29 2.05", "As 0.77 -3.31 -2.04", "As -0.66 3.34 -2.04", "As -3.51 0.02 1.86", "As -3.55 0.06 -2.12", "As -2.69 -3.30 -0.09", "Al 2.95 -2.39 1.95", "As 3.60 -0.14 -2.54"]}, "in_the_perfect_crystal": {"nearest_atoms": "4 Al at 2.69 Å", "ang_off_its_site": 0.0, "host_atoms_that_moved_over_0.3_bonds": 0, "Lowdin_charge_e": 0.13, "moment_added_to_the_cell_muB": 0.0, "charge_correction_eV": 0.07, "atoms": ["Te 0.00 0.00 0.00", "Al -1.27 0.90 2.19", "Al -1.27 0.90 -2.19", "Al 2.54 0.90 0.00", "Al 0.00 -2.69 0.00", "As 0.01 -0.01 4.05", "As 0.01 -0.01 -4.05", "As 1.18 -3.31 2.04", "As -1.17 3.32 2.02", "As 1.18 -3.31 -2.04", "As 2.33 3.32 0.00", "As -2.35 -3.30 0.00", "As 3.51 -0.01 -2.04", "As 3.51 -0.01 2.04", "As -1.17 3.32 -2.02", "As -3.52 -0.01 -2.02", "As -3.52 -0.01 2.02"]}}, "run_times": ["r²SCAN relaxation of the host alone in the dipole's cell, with a search for lower electronic states, in our DFT code (576 atoms): 30 s on one H100.", "a search of a defect's sites and shapes, with the learned potential PET-MAD, 2 runs (576 atoms): 175 to 216 s each on 16 vCPUs (AMD EPYC).", "r²SCAN relaxation of the defect in the dipole's cell, with a search for lower electronic states, in our DFT code, 57 runs (576 atoms): 31 to 304 s each on one H100.", "relaxations with a learned potential, and not DFT, 8 runs (576 atoms): 4 to 12 s each on one shared H100.", "r²SCAN relaxation of the host after the guest has left, in the dipole's cell, with a search for lower electronic states, in our DFT code, 6 runs (576 atoms): 45 to 220 s each on one H100.", "HSE06 single point of the defect in the dipole's cell, with a search for lower electronic states, in our DFT code, 3 runs (576 atoms): 56 to 64 s each on one H100.", "HSE06 single point of the host alone in the dipole's cell, with a search for lower electronic states, in our DFT code (576 atoms): 49 s on one H100.", "r²SCAN relaxation of carriers that the clean core traps, in the dipole's cell, with a search for lower electronic states, in our DFT code, 2 runs (576 atoms): 32 to 213 s each on one H100.", "HSE06 single point of carriers that the clean core traps, in the dipole's cell, with a search for lower electronic states, in our DFT code (576 atoms): 50 s on one H100.", "dielectric-dependent r²SCAN hybrid single point of the defect in the dipole's cell, with a search for lower electronic states, in our DFT code (576 atoms): 75 s on one H100.", "dielectric-dependent r²SCAN hybrid single point of the host alone in the dipole's cell, with a search for lower electronic states, in our DFT code (576 atoms): 77 s on one H100.", "r²SCAN relaxation of the host alone in the perfect supercell, with a search for lower electronic states, in our DFT code (576 atoms): 24 s on one H100.", "r²SCAN relaxation of the defect in the perfect supercell, with a search for lower electronic states, in our DFT code, 5 runs (576 atoms): 30 to 81 s each on one H100.", "HSE06 single point of the defect in the perfect supercell, with a search for lower electronic states, in our DFT code, 2 runs (576 atoms): 54 to 57 s each on one H100.", "HSE06 single point of the host alone in the perfect supercell, with a search for lower electronic states, in our DFT code (576 atoms): 50 s on one H100.", "dielectric-dependent r²SCAN hybrid single point of the defect in the perfect supercell, with a search for lower electronic states, in our DFT code (576 atoms): 72 s on one H100.", "dielectric-dependent r²SCAN hybrid single point of the host alone in the perfect supercell, with a search for lower electronic states, in our DFT code (576 atoms): 72 s on one H100."]}